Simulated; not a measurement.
{"formula": "PdRuO4", "space_group": "P2_1/c", "property": "altermagnetism and spin splitting", "method": {"name": "r²SCAN", "program": "dft", "known_error": "Its classing of a given order agreed with a second analysis for all 137 antiferromagnets in our tests, so it is as sure as the calculated order and structure."}, "notes": ["In the calculated order, spins are opposed in all of the Ru–Ru pairs at 3.56 Å and in none at 4.60 Å. The real crystal's pattern can be another.", "The remaining notes are on the crystal's structure and ground state.", "r²SCAN can choose the wrong magnetic order, or give one to a crystal that really has none."], "caution": "The crystal's structure or ground state is in some doubt; see the notes after the results.", "values": {"is_altermagnet": false, "largest_spin_moment_within_a_sphere_μB": 0.88, "best_other_order_less_best_altermagnet_meV_per_magnetic_atom": -15}, "structure": {"cell": {"a": 5.431, "b": 4.595, "c": 5.448, "beta": 110.72}, "sites": [["Pd", "2a", 0, 0, 0], ["Ru", "2d", 0.5, 0, 0.5], ["O", "4e", 0.1487, 0.1684, 0.3598], ["O", "4e", 0.3589, 0.6865, 0.652]], "relaxed_in": "r²SCAN", "starting_structure": "a calculated one from the Alexandria database"}, "ground_state": {"method": "r²SCAN", "program": "dft", "energy_above_hull_meV_per_atom": 0, "magnetic_order": "antiferromagnetic"}, "notes_on_the_results": {"notes": ["It isn't an altermagnet, since a translation takes one spin's atoms to the other's, which makes the two spins' bands the same at every k-point. Of the orders that were searched, the best altermagnet lies 15 meV per Ru higher. That compares the best order of each sort on the structure and k-points of the search's rougher runs, and so leaves out what each gains by relaxing.", "The remaining notes are on the crystal's structure and ground state.", "Without a U, the gap in r²SCAN of a compound with moments on an open d shell can be several times too narrow.", "The ground state leaves out spin–orbit coupling, which is strong on Ru, and can change or remove the moments, and with them the order and any gap."]}}